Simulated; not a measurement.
{"formula": "C22H24Cl2Cu2F2N4O12", "space_group": "P-1", "property": "Bader charges", "method": {"name": "r²SCAN+rVV10, with Bader's analysis of the density", "program": "our DFT code", "known_error": "In our tests on over 100 crystals, our DFT code's and VASP's mean charges of an element differed by 0.01 e in the median, and by about 0.3 e at most, in perchlorates, where our DFT code's match a calculation with all the electrons."}, "notes": ["Sites are numbered by element in the order of the structure's list, and are given only where an element's atoms differ by 0.05 e or more.", "A Bader charge is not an oxidation state: in a salt it's usually smaller, and in an alloy it also counts how the atoms share the space.", "Our own script averages the atoms' charges, and gives any maximum of the density on a bond between two like atoms of a non-metal or metalloid to those atoms.", "The remaining notes are on the crystal's structure and ground state.", "Without a U, the gap in r²SCAN+rVV10 of a compound with moments on an open d shell can be several times too narrow.", "r²SCAN+rVV10 can choose the wrong magnetic order, or give one to a crystal that really has none."], "values": {"mean_charges_e": {"N": -1.27, "H": 0.14, "Cu": 1.16, "C": 0.34, "O": -1.1, "Cl": 3.3, "F": -0.7}, "charges_of_unlike_sites_e": {"H1": 0.04, "H2": 0.04, "H3": 0.07, "H4": 0.07, "H5": 0.08, "H6": 0.03, "H7": 0.62, "H8": 0.1, "H9": 0.13, "H10": 0.16, "H11": 0.15, "H12": 0.13, "C1": 0.33, "C2": 0.45, "C3": 0.32, "C4": 0.72, "C5": 0.69, "C6": 0.71, "C7": 0.02, "C8": 0.47, "C9": 0.01, "C10": 0.0, "C11": 0.0, "O1": -1.2, "O2": -1.18, "O3": -1.04, "O4": -1.06, "O5": -1.06, "O6": -1.06}, "mean_basin_volumes_Å3": {"N": 12.0, "H": 5.5, "Cu": 10.4, "C": 9.0, "O": 15.5, "Cl": 5.5, "F": 16.1}}, "structure": {"cell": {"a": 7.707, "b": 8.056, "c": 10.515, "alpha": 100.87, "beta": 96.95, "gamma": 96.69}, "sites": [["N", "2i", 0.0971, 0.3075, 0.2283], ["N", "2i", 0.1976, 0.8992, 0.7669], ["H", "2i", 0.0228, 0.6951, 0.1675], ["H", "2i", 0.0686, 0.2014, 0.696], ["H", "2i", 0.0687, 0.4488, 0.4139], ["H", "2i", 0.0913, 0.5385, 0.7194], ["H", "2i", 0.0646, 0.8338, 0.5778], ["H", "2i", 0.1374, 0.7208, 0.3292], ["H", "2i", 0.1994, 0.9991, 0.3363], ["H", "2i", 0.2486, 0.7232, 0.6024], ["H", "2i", 0.316, 0.4901, 0.2909], ["H", "2i", 0.3388, 0.8208, 0.1432], ["H", "2i", 0.4449, 0.9777, 0.7277], ["H", "2i", 0.4157, 0.5025, 0.7851], ["Cu", "2i", 0.0168, 0.9038, 0.8712], ["C", "2i", 0.0128, 0.6236, 0.6759], ["C", "2i", 0.0538, 0.7793, 0.264], ["C", "2i", 0.1377, 0.7706, 0.6462], ["C", "2i", 0.2532, 0.3757, 0.2196], ["C", "2i", 0.2932, 0.1792, 0.0082], ["C", "2i", 0.348, 0.9954, 0.7947], ["C", "2i", 0.3586, 0.3131, 0.1192], ["C", "2i", 0.3649, 0.6555, 0.9635], ["C", "2i", 0.4023, 0.1306, 0.9114], ["C", "2i", 0.4248, 0.784, 0.0715], ["C", "2i", 0.4679, 0.6048, 0.8687], ["O", "2i", 0.1311, 0.102, 0.9952], ["O", "2i", 0.1471, 0.9369, 0.2487], ["O", "2i", 0.2547, 0.0834, 0.5146], ["O", "2i", 0.2962, 0.3862, 0.5648], ["O", "2i", 0.4487, 0.2377, 0.4067], ["O", "2i", 0.4737, 0.7628, 0.3681], ["Cl", "2i", 0.3828, 0.2373, 0.5297], ["F", "2i", 0.1976, 0.5738, 0.9511]], "relaxed_in": "r²SCAN+rVV10", "starting_structure": "a measured one from the Crystallography Open Database"}, "ground_state": {"method": "r²SCAN+rVV10", "program": "our DFT code", "energy_above_hull_meV_per_atom": 488, "magnetic_order": "antiferromagnetic"}, "notes_on_the_results": {"notes": ["The remaining notes are on the crystal's structure and ground state.", "Its volume ends 7% smaller than in the measured structure from which it began. The calculation leaves out thermal and zero-point expansion."]}, "run_times": {"this_property": ["Our DFT code, r²SCAN+rVV10 single point with Bader charges (68 atoms, 72 k-points, spin-polarised): 9.2 min on 16 vCPUs (Intel Xeon)."]}}